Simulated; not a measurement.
{"formula": "LaMgFe2Al7", "space_group": "Pbam", "property": "surface energy and work function", "of": {"face": "(1 1 0)", "terminations": ["half a plane of Al, with Al at 0.67 Å beneath it as cut", "half a plane of Al, with Al at 0.53 Å beneath it as cut"]}, "method": {"name": "r²SCAN on a slab", "program": "dft"}, "notes": ["The cut leaves half of one plane on each side, and a face that ends in a whole plane can have very different values.", "The cut breaks 19.1 La–Al (3.20 to 3.44 Å), 17.9 Al–Al (2.82 to 3.12 Å), 5.1 Mg–Al (3.05 Å), 2.6 Fe–Al (2.31 to 2.36 Å) and 1.3 Mg–Fe (2.61 Å) bonds per nm², for the two new faces together.", "The slab's two sides differ, so its energy and stress are their means, and any pair of numbers is in the order of the terminations.", "The slab is bare and stoichiometric. A learned potential (PET-OMat) chose its cut and starting positions, from which r²SCAN relaxed it, with its middle held.", "The remaining notes are on the crystal's structure and ground state.", "r²SCAN puts the magnetic metals Cr, Fe and Co too low in energy beside many of their compounds, so one that has been made can seem unstable, most of all where that element is among its competing phases.", "r²SCAN can give a metal moments that are too large, or that the real one lacks, and can choose the wrong order."], "caution": "Some of these results are doubtful; see the notes after them.", "values": {"mean_surface_energy_J_per_m2": null, "work_function_eV": null}, "structure": {"cell": {"a": 12.929, "b": 14.544, "c": 4.029}, "sites": [["La", "4g", 0.163, 0.1812, 0], ["Mg", "4g", 0.171, 0.4512, 0], ["Fe", "4g", 0.0319, 0.5886, 0], ["Fe", "4g", 0.1366, 0.8971, 0], ["Al", "2a", 0, 0, 0], ["Al", "2d", 0, 0.5, 0.5], ["Al", "4g", 0.0889, 0.7429, 0], ["Al", "4h", 0.0215, 0.866, 0.5], ["Al", "4h", 0.0496, 0.3229, 0.5], ["Al", "4h", 0.1549, 0.619, 0.5], ["Al", "4h", 0.1621, 0.0038, 0.5], ["Al", "4h", 0.2242, 0.8245, 0.5]], "relaxed_in": "r²SCAN", "starting_structure": "a calculated one from the Materials Project", "slab": {"atoms": 176, "thickness_A": 19.3, "surface_cell": {"a": 8.06, "b": 19.46, "gamma": 90.0}}}, "ground_state": {"method": "r²SCAN", "program": "dft", "energy_above_hull_meV_per_atom": 10, "magnetic_order": "antiferromagnetic"}, "notes_on_the_results": {"notes": ["The slab, or the cell that it's set against, may not have kept the crystal's state of spins and orbitals. So its figures are unreliable, and none is given as a value."], "on_the_method": {"known_error": "None applies, since it gives no value."}}, "run_times": {"this_property": ["The learned potential PET-OMat, first guess at the structure, which DFT may not use (88 atoms): 14 s on 4 vCPUs (AMD EPYC).", "The learned potential PET-OMat, screening and relaxations of candidate slabs, 5 runs: from 8 s (at most 96 atoms) to 3.7 min (at most 200 atoms, 4 faces) on 16 vCPUs, summing to 9.0 min.", "r²SCAN relaxation in a fixed cell, 3 runs (88 atoms, 15 k-points, spin-polarised, cell with vacuum): from 2.1 min (5 steps) to 3.0 min (6 steps) on 16 vCPUs (AMD EPYC), summing to 7.8 min.", "r²SCAN relaxation in a fixed cell, 2 runs (176 atoms, 10 k-points, spin-polarised, cell with vacuum): 6.4 min (5 steps) and 8.1 min (6 steps) on 32 vCPUs (AMD EPYC).", "r²SCAN single point, 6 runs (88 atoms, spin-polarised): from 2.7 min (175 k-points) to 4.2 min (168 k-points) on 16 vCPUs (AMD EPYC), summing to 21 min.", "r²SCAN single point, 2 runs (176 atoms, 21 k-points, spin-polarised, cell with vacuum): 6.8 to 11 min each on 32 vCPUs (AMD EPYC).", "Together these used 27 vCPU-hours.", "These runs were for 5 cuts of its faces together."]}}